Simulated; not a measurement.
{"formula": "C14H22O4", "space_group": "P2_1", "property": "relaxed structure and formation energy", "method": {"name": "r²SCAN+rVV10", "program": "dft", "known_error": "On molecular and organic crystals with hydrogen in our tests, none with a Hubbard U, it put 14 formation energies 0.1 eV per atom below their measured enthalpies, and made volumes 5% too small, on average. Its competing phases and elements may have used any of our builds. Put on one zero, their energies agreed within 0.13 meV per atom in nine of ten, but about one magnetic run in fifty ended in another state."}, "notes": ["The hull is built from a list of measured and predicted phases of these elements, in the same method. Most of those were relaxed by a learned potential and then loosely by DFT, which in a few left the potential's cell as it was.", "The formation energy leaves out zero-point energy, which matters with so much hydrogen.", "The cohesive energy is relative to free atoms, and not to free molecules.", "An organic compound can lie far above the hull and still keep, since its bonds change only over high barriers.", "The groups are judged by their atoms' distances, and leave out bonds to metals.", "A label such as C1 counts that element's sites, in the structure's order.", "The formation energy is relative to graphite, H₂ molecules and O₂ molecules.", "Our list of phases has no other structure of this formula, so none was compared.", "In a crystal of molecules, the gap in r²SCAN+rVV10 was typically 35 to 45% narrower than by G₀W₀ in our tests."], "values": {"formation_energy_eV_per_atom": -0.27, "energy_above_hull_meV_per_atom": 163, "cohesive_energy_eV_per_atom": 4.54, "band_gap_eV": 5.97, "gap_is_direct": false, "least_direct_gap_eV": 6.0, "density_g_per_cm3": 1.4, "volume_Å3_per_atom": 7.52, "magnetic_order": "none", "covalent_groups_of_non_metals_per_formula_unit": {"C14H22O4": 1}, "dimensions_of_bonding": 0, "is_polar": true, "nearest_neighbours_Å": {"C–H": 1.09, "C–O": 1.4}, "neighbours": {"C1, C5, C10 and C13": "2 H at 1.09 to 1.10 Å (108 to 109° apart), 1 O at 1.43 to 1.44 Å and 1 C at 1.52 to 1.53 Å (O–C–C 105°)", "C2, C4, C11 and C12": "2 H at 1.09 to 1.10 Å (107 to 108° apart) and 2 C at 1.52 to 1.55 Å (C–C–C 104 to 113°)", "C3, C7, C8 and C14": "1 H at 1.09 to 1.10 Å and 3 C at 1.52 to 1.55 Å", "C6 and C9": "1 H at 1.09 Å, 2 O at 1.40 to 1.43 Å and 1 C at 1.54 to 1.55 Å", "H1, H2, H3, H4, H5, H6, H7, H8, H9, H10, H11, H12, H13, H14, H15, H16, H17, H18, H19, H20, H21 and H22": "1 C at 1.09 to 1.10 Å", "O1, O2, O3 and O4": "2 C at 1.40 to 1.44 Å (107 to 110° apart)"}, "lowest_mixture_of_other_formulas": [{"formula": "CH4", "space_group": "I-43m", "share_of_atoms": 0.438, "formation_energy_eV_per_atom": -0.258, "structure_is_from": "the Materials Project"}, {"formula": "H2O", "space_group": "R-3", "share_of_atoms": 0.3, "formation_energy_eV_per_atom": -1.067, "structure_is_from": "the Materials Project"}, {"formula": "C", "share_of_atoms": 0.263}], "energy_above_that_mixture_meV_per_atom": 163}, "structure": {"cell": {"a": 6.487, "b": 9.324, "c": 10.296, "beta": 104.95}, "sites": [["C", "2a", 0.0693, 0, 0.0113], ["C", "2a", 0.1115, 0.0421, 0.1591], ["C", "2a", 0.0851, 0.4854, 0.7982], ["C", "2a", 0.1709, 0.7305, 0.7038], ["C", "2a", 0.1958, 0.0684, 0.7041], ["C", "2a", 0.2056, 0.3977, 0.9212], ["C", "2a", 0.253, 0.5941, 0.78], ["C", "2a", 0.2605, 0.9637, 0.6085], ["C", "2a", 0.3372, 0.2124, 0.5672], ["C", "2a", 0.3278, 0.6857, 0.2864], ["C", "2a", 0.3488, 0.8235, 0.6759], ["C", "2a", 0.3533, 0.5565, 0.3796], ["C", "2a", 0.3803, 0.6181, 0.9245], ["C", "2a", 0.4083, 0.057, 0.5473], ["H", "2a", -0.0121, 0.0865, 0.9456], ["H", "2a", 0.0374, 0.4165, 0.7102], ["H", "2a", 0.0445, 0.0437, 0.726], ["H", "2a", 0.0602, 0.7027, 0.6074], ["H", "2a", 0.1342, 0.1577, 0.1721], ["H", "2a", 0.0804, 0.7925, 0.7608], ["H", "2a", 0.118, 0.9395, 0.5272], ["H", "2a", 0.2123, 0.9685, -0.0186], ["H", "2a", 0.1716, 0.7367, 0.2673], ["H", "2a", 0.2554, -0.0114, 0.2174], ["H", "2a", 0.2623, 0.2924, 0.9], ["H", "2a", 0.258, 0.5714, 0.4521], ["H", "2a", 0.2722, 0.2753, 0.4766], ["H", "2a", 0.3197, 0.0741, 0.7995], ["H", "2a", 0.3005, 0.6975, 0.9741], ["H", "2a", 0.3019, 0.4572, 0.3246], ["H", "2a", 0.3598, 0.6577, 0.1902], ["H", "2a", 0.3563, 0.5374, 0.7276], ["H", "2a", 0.3856, 0.0309, 0.4415], ["H", "2a", 0.4288, 0.7639, 0.6113], ["H", "2a", 0.4689, 0.8465, 0.77], ["H", "2a", 0.456, 0.1533, 0.0659], ["O", "2a", 0.0668, 0.376, 1.0038], ["O", "2a", 0.1734, 0.203, 0.6353], ["O", "2a", 0.3883, 0.4806, 0.9879], ["O", "2a", 0.4823, 0.7874, 0.3575]], "relaxed_in": "r²SCAN+rVV10", "before_relaxation": {"source": "a measured one from the Crystallography Open Database", "space_group": "P2_1", "cell": {"a": 6.761, "b": 9.463, "c": 10.518, "beta": 105.29}, "sites": [["C", "2a", 0.0592, 0, 0.0253], ["C", "2a", 0.0845, 0.0517, 0.161], ["C", "2a", 0.1026, 0.4936, 0.7984], ["C", "2a", 0.1813, 0.7363, 0.7109], ["C", "2a", 0.1989, 0.0682, 0.7006], ["C", "2a", 0.2125, 0.4107, 0.9174], ["C", "2a", 0.2625, 0.6013, 0.7826], ["C", "2a", 0.2675, 0.9648, 0.6133], ["C", "2a", 0.3382, 0.2044, 0.5683], ["C", "2a", 0.3406, 0.6923, 0.2961], ["C", "2a", 0.3504, 0.8277, 0.6836], ["C", "2a", 0.3672, 0.5586, 0.366], ["C", "2a", 0.385, 0.6217, 0.9213], ["C", "2a", 0.4118, 0.0546, 0.5591], ["H", "2a", 0.0098, 0.0756, 0.9627], ["H", "2a", 0.0602, 0.4327, 0.7206], ["H", "2a", 0.068, 0.0403, 0.7142], ["H", "2a", 0.0837, 0.7129, 0.628], ["H", "2a", 0.0863, 0.1542, 0.1635], ["H", "2a", 0.1092, 0.7897, 0.7634], ["H", "2a", 0.1488, 0.9413, 0.5401], ["H", "2a", 0.1896, 0.9673, 0.0143], ["H", "2a", 0.2079, 0.7326, 0.294], ["H", "2a", 0.211, 0.0165, 0.2192], ["H", "2a", 0.2521, 0.3187, 0.8891], ["H", "2a", 0.2797, 0.5539, 0.4257], ["H", "2a", 0.2856, 0.2437, 0.4796], ["H", "2a", 0.2989, 0.0749, 0.7856], ["H", "2a", 0.3203, 0.6906, 0.9657], ["H", "2a", 0.3342, 0.4802, 0.3047], ["H", "2a", 0.3479, 0.6783, 0.2061], ["H", "2a", 0.3508, 0.5555, 0.7344], ["H", "2a", 0.3991, 0.0299, 0.4668], ["H", "2a", 0.421, 0.775, 0.6297], ["H", "2a", 0.4492, 0.8499, 0.7663], ["H", "2a", 0.4776, 0.1538, 0.0756], ["O", "2a", 0.081, 0.39, 0.9967], ["O", "2a", 0.1814, 0.1995, 0.6315], ["O", "2a", 0.3905, 0.486, 0.9815], ["O", "2a", 0.4979, 0.7829, 0.3628]]}}, "measured": ["Measured at an unlisted temperature: a = 6.761 Å, b = 9.463 Å, c = 10.518 Å and β = 105.29° (Journal of Organic Chemistry, 2013; COD 4028733). The relaxed volume is 7.3% smaller. In the measured cell, the relaxed fractional coordinates put every atom but H within 0.20 Å of its measured place, and every H within 0.42 Å. A measured place of H is often rough, above all where it was found with X-rays, which hardly see H and put it too near the atom that it is bonded to."], "notes_on_the_results": {"notes": ["DFT reaches this structure both by itself and after a learned potential has taken the relaxation's first steps. No distortion of lower symmetry was looked for, except any that an order of spins or orbitals brings, so the crystal may be unstable against one.", "Its volume ends 7% smaller than in the measured structure from which it began. The calculation leaves out thermal and zero-point expansion.", "The strongest bonds, judged by their lengths, form separate C₁₄H₂₂O₄ groups, and the shortest contact between those is H–H at 2.19 Å. Between atoms other than H it is C–O at 3.25 Å.", "No moments survive from a start with parallel spins.", "The band gap is indirect, from a point near k = (0.4, 0, −0.6) to the zone-boundary point k = (0, 0, 0.5). The least direct gap lies at the zone-boundary point k = (0, 0, 0.5). Here k is in the reciprocal axes of the conventional cell."]}, "run_times": {"relaxation_and_ground_state": ["The learned potential PET-MAD, first guess at the structure, which DFT may not use (80 atoms): 56 s on 4 vCPUs (AMD EPYC).", "r²SCAN+rVV10 single point, 2 runs (80 atoms, spin-polarised): 13 s (16 k-points) and 16 s (20 k-points) on 16 vCPUs (AMD EPYC).", "r²SCAN+rVV10 relaxation, 4 runs (80 atoms): from 14 s (12 k-points, 5 steps) to 50 s (60 k-points, 2 steps) on 16 vCPUs, summing to 2.1 min.", "r²SCAN+rVV10 single point with band energies, 2 runs (80 atoms, 20 k-points): 30 s (bands at 31 k-points) and 76 s (bands at 70 k-points) on 16 vCPUs (Intel Xeon).", "Together these used 74 vCPU-minutes."]}}